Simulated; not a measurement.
{"formula": "Ba2MgBi2", "space_group": "Cmc2_1", "property": "spin–orbit splittings at the band edges", "method": {"name": "r²SCAN with spin–orbit coupling", "program": "dft", "known_error": "In our tests on 11 semiconductors with no atom heavier than tellurium, r²SCAN's split-off energies were typically 5% under the measured ones (in Carrier and Wei, arXiv:cond-mat/0403409), while its gaps are usually too narrow, and its spin splittings have had only one test against measurement (Sakano et al., arXiv:1205.3005)."}, "notes": ["The bands, and so the gap, were made self-consistent with spin–orbit coupling, with no atom moved.", "Coordinates of k are in the reciprocal axes of the conventional cell.", "The remaining notes are on the crystal's structure and ground state.", "The ground state's two gaps alone don't show whether spin–orbit coupling has inverted the bands.", "Without spin–orbit coupling, the gap in r²SCAN+rVV10 of a compound of Pb, Bi or Po can be far wider than the real one, as it is in PbTe and Bi₂Te₃.", "With spin–orbit coupling a gap in r²SCAN+rVV10 is usually too narrow, unless the bands are inverted, so it needn't be nearer the real one than the gap without."], "caution": "Some of these results are doubtful; see the notes after them.", "structure": {"cell": {"a": 4.996, "b": 18.659, "c": 8.538}, "sites": [["Ba", "4a", 0, 0.0325, 0], ["Ba", "4a", 0, 0.205, 0.3254], ["Mg", "4a", 0, 0.4076, 0.148], ["Bi", "4a", 0, 0.1686, 0.7278], ["Bi", "4a", 0, 0.4372, 0.7929]], "relaxed_in": "r²SCAN+rVV10", "starting_structure": "a calculated one from the Open Quantum Materials Database"}, "values": {"r²SCAN_gap_without_the_coupling_eV": 0.9, "r²SCAN_gap_with_the_coupling_eV": 0.47, "valence_top_at": "near k = (0, 0.04, 0)", "conduction_bottom_at": "near k = (0.01, 0.01, 0)", "valence_spin_splitting_meV": 21, "valence_spin_splitting_coefficient_α_eV_Å": 0.74, "conduction_spin_splitting_meV": 18, "conduction_spin_splitting_coefficient_α_eV_Å": 0.69}, "ground_state": {"method": "r²SCAN+rVV10", "program": "dft", "energy_above_hull_meV_per_atom": 0, "magnetic_order": "none"}, "notes_on_the_results": {"notes": ["In so narrow a gap the coupling may have inverted the bands, which this calculation doesn't check.", "Without the coupling, the valence edge at Γ has three levels within 109 meV. With it, the second pair of levels there lies 124 meV lower than the first, and the third 705 meV lower. The closest fit to one threefold level has a split-off energy of 637 meV. That doesn't count as a value, since without the coupling another level lies 591 meV lower, and the coupling here may be strong enough to mingle the two.", "Without the coupling, the conduction edge isn't a threefold level that lies clear of the other bands, so it gets no split-off energy.", "Spins at the valence edge: the band's two branches lie 21 meV apart. The edge lies 0.014 Å⁻¹ from Γ, where time reversal makes them meet, and 5.6 meV higher than the band there. Near Γ they part by 2αk, with a linear coefficient α of 0.74 eV Å along [0 1 0], 0.37 along [1 0 0], and next to nothing at right angles to both. The spins circle round the point at right angles to k, in Rashba's pattern. Their component along any one axis makes up at most 57% of their squared length, with each direction of k weighted by its splitting squared. Rashba's pattern makes up 100% of the spins' squared length, with the same weights.", "Spins at the conduction edge: the band's two branches lie 18 meV apart. The edge lies 0.014 Å⁻¹ from Γ, where time reversal makes them meet, and 3.9 meV lower than the band there. Near Γ they part by 2αk, with a linear coefficient α of 0.69 eV Å along [1 0 0], 0.57 along [0 1 0], and next to nothing at right angles to both. The spins circle round the point at right angles to k, in Rashba's pattern. Their component along any one axis makes up at most 61% of their squared length, with each direction of k weighted by its splitting squared. Rashba's pattern makes up 99% of the spins' squared length, with the same weights."]}, "run_times": {"this_property": ["r²SCAN single point, 2 runs (10 atoms): 17 s (24 k-points) and 34 s (144 k-points) on 4 vCPUs (AMD EPYC).", "r²SCAN single point with band energies (10 atoms, 60 k-points, bands at 102 k-points): 25 s on 16 vCPUs (AMD EPYC).", "r²SCAN single point with band energies (10 atoms, 60 k-points, bands at 11 k-points): 23 s on 4 vCPUs (AMD EPYC).", "r²SCAN+SOC single point with band energies (10 atoms, 48 k-points, with a search for the band edges over many further k-points): 99 s on 16 vCPUs (AMD EPYC).", "Together these used 38 vCPU-minutes."]}}